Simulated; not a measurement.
{"material": "amorphous Hf₇₁Al₂₂Sc₇ oxynitride with 25% N", "family": "amorphous high-κ oxides", "design": {"base": "Hf", "second": "Al", "second_percent": 22, "third": "Sc", "third_percent": 7, "fourth": null, "fourth_percent": 0, "nitrogen": 25}, "nominal_atomic_percent": {"Al": 8.31, "Hf": 26.8, "N": 15.56, "O": 46.69, "Sc": 2.64}, "method": "The learned potential PET-MAD-S 1.6 cooled 6 melts of about 101 atoms (starting temperature 4100 to 4500 K) at 91 to 99 K/ps, with its pressure corrected to DFT's, to 45% of their starting temperature, and then to 300 K in a few ps. r²SCAN+rVV10 then relaxed each glass's atoms and volume at 0 K. Springs kept the hot anions from pairing. So fast a quench leaves more disorder than a real glass has, and the composition may really crystallise or unmix. VASP then calculated the cells in r²SCAN+rVV10 at one k-point, without spin. A cell counts as relaxed if no force is over 0.15 eV/Å. A learned potential proposes how the ions follow a strain or a field, and directions in which it slides are pinned. That can leave one cell's modulus a fifth too high. The moduli are Voigt's averages, an upper bound. Neighbours are counted within 1.32 times the cation's usual distance to its three nearest anions, and their means are over the cations. The mean bond length averages each kind of bond's median. The formation energy is from the elements' crystals and molecules, whose runs had their own cutoff and k-meshes, with no correction. The electrons' responses are plain r²SCAN's. The spectrum is of independent electrons on a finer mesh, with the empty bands raised by HSE06's shift. Tauc's line is fitted where α is 30,000 to 200,000 per cm, and no gap is given where it ends well below the cells' lowest transitions. The index is at 633 nm, from ε∞ in a finite field, with that spectrum's dispersion.", "check_against_measurements": {"summary": "Against measurements on dense films and bulk glasses of oxides and oxynitrides, this method's mean error, and its root-mean-square error in a change, were: density 1% low and 5% (45 cases); Young's modulus 18% low and 21% (29 cases); index 1% high and 3% (34 cases); dielectric constant κ 3% low and 37% (76 cases); Tauc gap 13% low and 23% (31 cases, and 1 with no value). Over amorphous materials of all sorts, they were 1% high and 2% for 50 bond lengths, and 1% high and 13% for 53 coordination numbers. No formation energy or thermal conductivity was compared.", "properties": {"density": {"bar": "met", "least_change_taken_as_resolved": "12%"}, "Young's modulus": {"bar": "missed, with an error in a change of 21% (23% among films), against a bar of 11% and 64% for predicting no change", "least_change_taken_as_resolved": "26%"}, "refractive index": {"bar": "missed, with an error in a change of 4.1% among films, against a bar of 3.5% and 19% for predicting no change", "least_change_taken_as_resolved": "7%"}, "dielectric constant κ": {"bar": "missed, with an error in a change of 37% (45% among films), against a bar of 15% and 90% for predicting no change", "least_change_taken_as_resolved": "57%"}, "Tauc gap": {"bar": "missed, with an error in a change of 23%, against a bar of 9% and 39% for predicting no change", "least_change_taken_as_resolved": "26%"}, "mean bond length": {"bar": "missed, with an error in a change of 2.7% among films, against a bar of 2% and 22% for predicting no change", "least_change_taken_as_resolved": "4%"}, "mean coordination number": {"bar": "missed, with an error in a change of 13% (15% among films), against a bar of 10% and 69% for predicting no change", "least_change_taken_as_resolved": "17%"}}}, "density_g_per_cm3": {"mean": 8.332, "standard_error": 0.137, "cells": 6}, "youngs_modulus_gpa": {"mean": 167.883, "standard_error": 7.084, "cells": 6}, "refractive_index": {"mean": 2.199, "standard_error": 0.019, "cells": 4}, "static_dielectric_constant": {"mean": 19.245, "standard_error": 1.636, "cells": 4}, "tauc_gap_ev": {"mean": 3.898, "standard_error": 0.036, "cells": 4}, "mean_coordination": {"mean": 5.772, "standard_error": 0.075, "cells": 6}, "mean_bond_length_angstrom": {"mean": 2.078, "standard_error": 0.006, "cells": 6}, "formation_energy_ev_per_atom": {"mean": -3.103, "standard_error": 0.005, "cells": 6}, "reuss_lower_bound_on_youngs_modulus_gpa": 151.702, "neighbours": {"Al": {"N": {"number": 1.26, "median_distance_angstrom": 1.861}, "O": {"number": 3.18, "median_distance_angstrom": 1.813}}, "Hf": {"N": {"number": 1.802, "median_distance_angstrom": 2.147}, "O": {"number": 4.37, "median_distance_angstrom": 2.121}}, "N": {"Al": {"number": 0.67, "median_distance_angstrom": 1.861}, "Hf": {"number": 3.106, "median_distance_angstrom": 2.147}, "Sc": {"number": 0.213, "median_distance_angstrom": 2.205}}, "O": {"Al": {"number": 0.564, "median_distance_angstrom": 1.813}, "Hf": {"number": 2.511, "median_distance_angstrom": 2.121}, "Sc": {"number": 0.262, "median_distance_angstrom": 2.128}}, "Sc": {"N": {"number": 1.25, "median_distance_angstrom": 2.205}, "O": {"number": 4.625, "median_distance_angstrom": 2.128}}}, "spectrum": {"note": "Near and below the gap it includes the defect states that so fast a quench leaves.", "photon_energy_ev": [2.9, 3.4, 3.9, 4.4, 4.9, 5.4, 5.9, 6.4, 6.9], "epsilon_2": [0.0, 0.0, 0.063, 0.289, 1.231, 1.995, 2.95, 3.807, 4.445]}, "notes_on_the_results": {"remarks": ["HSE06's highest filled and lowest empty levels at Γ, which may be a defect's, lie 3.79, 4.01, 3.71, 4.01 eV apart in the cells. It puts the six levels on each side of the gap 0.89 eV further apart, on average, than r²SCAN does.", "Tauc's line is fitted to the cells' mean r²SCAN spectrum of independent electrons, raised by that much, where α is 30,000 to 200,000 cm⁻¹. α first reaches 10,000 cm⁻¹ at 4.05 eV and 100,000 cm⁻¹ at 4.85 eV.", "The cells' own indices are 2.160, 2.218, 2.175, 2.240, and those cells' mean density is 8.270 g/cm³."]}, "run_times": ["melt and quench on the learned potential PET-MAD-S 1.6 (with VASP's single points, to correct its pressure), 6 runs (98 to 103 atoms): 4,948 to 5,575 s each on 4 vCPUs (Intel Xeon).", "r²SCAN+rVV10 relaxation in VASP, 6 runs (98 to 103 atoms): 362 to 1,461 s each on 16 vCPUs (AMD EPYC, Intel Xeon).", "r²SCAN response to a field in VASP, 4 runs (98 to 103 atoms): 1,671 to 4,203 s each on 16 vCPUs (AMD EPYC).", "r²SCAN+rVV10 force constants in VASP, 4 runs (98 to 103 atoms): 731 to 969 s each on 16 vCPUs (AMD EPYC).", "r²SCAN+rVV10 elastic constants in VASP, 6 runs (98 to 103 atoms): 872 to 1,999 s each on 16 vCPUs (AMD EPYC).", "HSE06 levels in VASP, 4 runs (98 to 103 atoms): 245 to 318 s each on 16 vCPUs (AMD EPYC).", "r²SCAN optical spectrum in VASP, 4 runs (98 to 103 atoms): 782 to 1,816 s each on 16 vCPUs (AMD EPYC)."]}